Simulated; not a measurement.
{"formula": "Y3Cu2Al9", "space_group": "Immm", "property": "orbital make-up of the electronic states", "method": {"name": "r²SCAN, with Löwdin's projections of the states", "program": "our DFT code", "known_error": "In our tests on 61 crystals, our DFT code and VASP agreed within 0.05 eV on a centre and 1 point on a share nine times in ten, but another choice of orbitals often changes a share by 10 to 60% of itself, and typically moves a centre by 0.1 eV, or by 0.3 for an early metal's d and 0.7 for a metal's p."}, "notes": ["Our DFT code projects the states on free atoms' orbitals, made orthogonal by Löwdin's method, and our own script averages over energy, so counts and shares are approximate.", "A shell's centre is the mean energy of the middle 80% of its filled states, over all its element's atoms, and its marks are the means around their 10% and 90% points. Its count includes its share of the bonds, so a formally empty shell has one too.", "Energies are from the Fermi level, and states are counted down to −12 eV, or −17 for Y 4d and Al 3p. A shell may have gaps between its marks, so its centre is a mean and needn't be a level. Weight in a distant band can pull a mark far out, and the centre too.", "Densities of states are of both spins, and are converged to about 5%, except beside narrow peaks and in dips. Those at the Fermi level are averaged over about 0.1 eV, so beside a steep edge they take in its tail.", "The rest of the states lies in shells that aren't named, such as most elements' outer s, or in no orbital, as between the atoms. Most metals' empty p shells aren't projected on, so their neighbours' counts and shares take in part of that weight.", "The d shell of Y is wide enough to take in part of the neighbours' states, so its weight in the filled states and at the Fermi level can be too high."], "structure": {"cell": {"a": 4.239, "b": 9.979, "c": 12.114}, "sites": [["Y", "2a", 0, 0, 0], ["Y", "4i", 0, 0, 0.3131], ["Cu", "4h", 0, 0.2114, 0.5], ["Al", "2d", 0.5, 0, 0.5], ["Al", "8l", 0, 0.2795, 0.1255], ["Al", "8l", 0, 0.3687, 0.341]], "relaxed_in": "r²SCAN", "starting_structure": "a calculated one from the Alexandria database"}, "values": {"filled_shells": {"Y 4d": {"electrons_per_atom": 2.3, "centre_eV": -2.26, "lower_mark_eV": -6.2, "upper_mark_eV": -0.4}, "Cu 3d": {"electrons_per_atom": 9.7, "centre_eV": -3.92, "lower_mark_eV": -4.7, "upper_mark_eV": -3.0}, "Al 3p": {"electrons_per_atom": 2.3, "centre_eV": -3.37, "lower_mark_eV": -7.2, "upper_mark_eV": -1.0}}, "states_at_the_fermi_level_per_eV_per_atom": 0.26, "mean_states_per_eV_per_atom_in_ranges_from_the_fermi_level": {"−1.5 to 0 eV": 0.37, "−0.3 to 0 eV": 0.25, "0 to 0.3 eV": 0.31, "0 to 1.5 eV": 0.35}, "shares_at_the_fermi_level_percent": {"Y 4d": 46, "Al 3p": 36, "Cu 3d": 4, "the rest": 14}, "states_at_the_fermi_level_per_eV_per_atom_of_its_element": {"Y 4d": 0.56, "Cu 3d": 0.077, "Al 3p": 0.14}}, "ground_state": {"method": "r²SCAN", "program": "our DFT code", "energy_above_hull_meV_per_atom": 26, "magnetic_order": "none"}, "notes_on_the_results": {"notes": ["Within 1.5 eV of the Fermi level the density of states, per eV and atom and averaged over about 0.1 eV, is highest (0.51) at +1.45 eV. Within 1.5 eV of the Fermi level it is lowest (0.25) at −0.15 eV."]}, "run_times": {"this_property": ["Our DFT code, r²SCAN single point with density of states (14 atoms, 9×9×9 k-mesh, 17×17×17 k-mesh for the density of states): 75 s on 16 vCPUs (AMD EPYC)."]}}